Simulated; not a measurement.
{"formula": "CuGaF6", "space_group": "C2/m", "property": "electric field gradients and quadrupole couplings", "method": {"name": "r²SCAN+rVV10", "program": "dft", "known_error": "In our tests on 74 crystals, none a known magnet or with a U, 83 quadrupole couplings lay typically 10% from the measured ones, but small ones can be far off, and in four salts with nearly degenerate d orbitals Fe's Mössbauer splittings were mostly 1.6 to 3 times too large."}, "notes": ["The gradients are for atoms at rest. Vzz is the tensor's principal value of largest size. A coupling is the size of eQVzz/h, for the isotope's tabulated quadrupole moment Q (Stone, IAEA, INDC(NDS)-0833, 2021). A site's number counts its element's sites in the structure's order.", "The gradients are those of the magnetic state, whose order, uneven filling of the orbitals or slight distortion can give a site a gradient or an asymmetry that the structure's symmetry forbids. Where it makes a site's atoms differ, the largest is given. An NQR line leaves out the hyperfine field of that order, which would split it.", "The remaining notes are on the crystal's structure and ground state.", "Without a U, the gap in r²SCAN+rVV10 of a compound with moments on an open d shell can be several times too narrow.", "r²SCAN+rVV10 can choose the wrong magnetic order, or give one to a crystal that really has none."], "caution": "Some of these results are doubtful; see the notes after them.", "structure": {"cell": {"a": 4.741, "b": 8.267, "c": 4.741, "beta": 104.4}, "sites": [["Cu", "2a", 0, 0, 0], ["Ga", "2d", 0, 0.5, 0.5], ["F", "4i", 0.2506, 0, 0.7522], ["F", "8j", 0.251, 0.3515, 0.7488]], "relaxed_in": "r²SCAN+rVV10", "starting_structure": "a calculated one from the Alexandria database"}, "values": {"sites": {"Cu": {"Vzz_1e21_V_per_m2": -1.08, "asymmetry": 0.24, "Vzz_axis": "along b", "isotope": "63Cu", "quadrupole_coupling_size_MHz": 5.76, "highest_NQR_line_MHz": 2.91}, "Ga": {"Vzz_1e21_V_per_m2": -3.43, "asymmetry": 0.49, "isotope": "69Ga", "quadrupole_coupling_size_MHz": 14.2, "highest_NQR_line_MHz": 7.38}, "F1": {"Vzz_1e21_V_per_m2": 20.1, "asymmetry": 0.0}, "F2": {"Vzz_1e21_V_per_m2": -12.3, "asymmetry": 0.83}}}, "ground_state": {"method": "r²SCAN+rVV10", "program": "dft", "energy_above_hull_meV_per_atom": 76, "magnetic_order": "antiferromagnetic"}, "notes_on_the_results": {"notes": ["By Löwdin's projections, Cu's d orbitals hold 8.77 electrons, and dxy + dx²−y² − (dxz + dyz)/2 − dz² is −0.08, with z along the axis of Vzz. These counts move charge from anions to cations, so they compare only between sites with like neighbours, and to about 0.03 electron. A positive imbalance makes Vzz more positive, but uneven p orbitals, which aren't counted, often outweigh it.", "Where the asymmetry is near 1, Vzz's sign and axis say little."]}, "run_times": {"this_property": ["r²SCAN+rVV10 single point with electric field gradients (16 atoms, 216 k-points, spin-polarised): 40 s on 16 vCPUs (Intel Xeon).", "r²SCAN+rVV10 single point (16 atoms, 216 k-points, spin-polarised): 14 s on 16 vCPUs (Intel Xeon).", "Together these used 14 vCPU-minutes."]}}